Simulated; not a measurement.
{"material": "amorphous AlDyO₃ on GaN", "family": "amorphous insulators on GaN and silicon carbide", "design": {"channel": "GaN", "host": "Al", "guest": "Dy", "share": 0.5, "nitrogen": 0}, "what": "one cell of amorphous AlDyO₃", "formula": "Al22Dy22O66", "method": "Quenched from the melt with the learned potential PET-MAD, which also gave the vibrations, and relaxed with its cell in r²SCAN (our DFT code). The gap with vibrations is from one snapshot, so its difference from the gap at rest is noisy. A gap is at Γ. It passes over one filled level for every 20 anions, and up to as many empty ones that are spread over fewer than ten atoms. The optical permittivity is from r²SCAN in VASP.", "check_against_measurements": {"summary": "Barriers for holes were compared with 18 photoemission values from three groups, mostly of simple oxides on GaN. A change of insulator within one group's values was 0.63 eV off, against 1.03 eV for predicting no change, but among the metal oxides alone it was hardly better than predicting no change. Barriers for electrons failed the same check (1.6 eV off, no better than no change), and oxynitrides, the interface's own dipole and the other properties are unchecked.", "properties": {"barrier for holes": {"bar": "missed, with an error in a change of 0.63 eV, where 0.5 was allowed and predicting no change gives 1.03", "least_change_taken_as_resolved": "0.65 eV"}}, "failed": {"barrier for electrons": "an error in a change of 1.63 eV, against a bar of 0.50 and 1.60 for predicting no change"}}, "known_limit": "Against 12 measured cases on GaN and SiC, ten of this method's conduction edges were within about 0.8 eV, as often high as low. MgO's was about 3 eV too low, and that of an oxide of Al and Ti 1.5 eV too high. So a change in the barrier for electrons between insulators was no better than predicting none. Where our DFT code holds a lanthanide's 4f shell in the core, it uses pslibrary's PAW files with an added f projector. That projector was set by agreement with VASP, so a repeat in VASP isn't wholly independent.", "caveats": ["The learned potential treated Dy as Y. DFT has Dy with its 4f shell in the core, so the edges leave out any 4f levels.", "By our own rule, a cell is partly crystallised if its cations' strongest Bragg peak is over half a perfect crystal's. Glassy ones have 0.15 to 0.4 of it, and some lie between.", "The hybrid's gaps of these glasses can miss those of real films by about 2 eV either way. Silica's is 9.9 eV against a measured 8.9 (Afanas'ev and Stesmans, 2000), and MgO's barriers on GaN are 2.3 eV for holes and 0.1 for electrons, against a measured 1.2 and 2.8 (Supardan and colleagues, 2019)."], "quench_ps": 13.8, "partly_crystallised": false, "density_g_cm3": 5.913, "optical_permittivity_zz": 3.226, "gap_ev": {"r2scan": 4.144, "hse06": 5.174, "dielectric_dependent_pbe0": 6.474, "dielectric_dependent_pbe0_with_vibrations": 6.356}, "cations": {"Al": {"anions_around": 4.318, "median_bond_angstrom": 1.782}, "Dy": {"anions_around": 6.5, "median_bond_angstrom": 2.289}}, "largest_force_left_ev_angstrom": 0.048, "structure_from_learned_potential": {"lattice_angstrom": [[11.395, 0.0, 0.0], [0.0, 11.395, 0.0], [0.0, 0.0, 11.395]], "sites_fractional": [["Dy", 0.5896, 0.7004, 0.59], ["O", 0.0885, 0.1423, 0.462], ["O", 0.0378, 0.1174, 0.7209], ["Dy", 0.4757, 0.4142, 0.7212], ["Al", 0.324, 0.7359, 0.0881], ["Dy", 0.4871, 0.718, 0.8638], ["O", 0.6925, 0.3875, 0.0624], ["Al", 0.3927, 0.9176, 0.2855], ["Al", 0.2006, 0.0774, 0.3762], ["O", 0.9137, 0.5882, 0.649], ["Al", 0.5619, 0.364, 0.9777], ["O", 0.3104, 0.1052, 0.9053], ["Dy", 0.9968, 0.265, 0.8319], ["Al", 0.9766, 0.5301, 0.7762], ["Al", 0.5666, 0.9442, 0.7383], ["Al", 0.2107, 0.3966, 0.7079], ["O", 0.1984, 0.3421, 0.8629], ["Dy", 0.9491, 0.0708, 0.0506], ["Al", 0.318, 0.6043, 0.6232], ["O", 0.0521, 0.4095, 0.7086], ["O", 0.9505, 0.5445, 0.1939], ["O", 0.3528, 0.0168, 0.4147], ["O", 0.1486, 0.5922, 0.3329], ["Dy", 0.805, 0.5564, 0.0579], ["O", 0.807, 0.3594, 0.294], ["O", 0.6161, 0.5587, 0.7411], ["Al", 0.7259, 0.4546, 0.7765], ["O", 0.4381, 0.5564, 0.5287], ["O", 0.4609, 0.8112, 0.0353], ["O", 0.8593, 0.1574, 0.8993], ["O", 0.3944, 0.0539, 0.1864], ["O", 0.8259, 0.9272, 0.0653], ["O", 0.5157, 0.9081, 0.5866], ["Dy", 0.7763, 0.8317, 0.9054], ["Dy", 0.3125, 0.8553, 0.5588], ["Dy", 0.4561, 0.0002, 0.0117], ["O", 0.0233, 0.7942, 0.2271], ["O", 0.174, 0.6504, 0.0942], ["O", 0.6243, 0.0905, 0.7173], ["O", 0.3837, 0.7896, 0.3923], ["Al", 0.9934, 0.1025, 0.5732], ["O", 0.6015, 0.2719, 0.2634], ["O", 0.4329, 0.9266, 0.8199], ["O", 0.8537, 0.4785, 0.8656], ["Dy", 0.0965, 0.7755, 0.9287], ["Dy", 0.6017, 0.4339, 0.373], ["O", 0.8615, 0.1639, 0.5247], ["O", 0.4085, 0.6383, 0.1761], ["Dy", 0.3403, 0.3316, 0.4803], ["O", 0.9543, 0.8778, 0.8311], ["Al", 0.1614, 0.2406, 0.2082], ["O", 0.0805, 0.1909, 0.9839], ["O", 0.1507, 0.9273, 0.364], ["Al", 0.8358, 0.49, 0.5541], ["O", 0.6756, 0.5801, 0.2616], ["O", 0.2644, 0.2199, 0.3294], ["Dy", 0.6849, 0.9471, 0.3608], ["O", 0.539, 0.3318, 0.5428], ["O", 0.823, 0.1704, 0.1612], ["O", 0.5917, 0.0936, 0.4595], ["O", 0.5445, 0.8946, 0.2499], ["O", 0.6306, 0.3401, 0.8335], ["O", 0.1071, 0.0911, 0.2228], ["Al", 0.7283, 0.2882, 0.1806], ["O", 0.9438, 0.4388, 0.4538], ["O", 0.9123, 0.7162, 0.0203], ["O", 0.9972, 0.9452, 0.5879], ["O", 0.2068, 0.6979, 0.5652], ["O", 0.0816, 0.593, 0.8644], ["Al", 0.7665, 0.6702, 0.3685], ["Dy", 0.0673, 0.5776, 0.5096], ["Al", 0.3101, 0.0143, 0.7792], ["Dy", 0.6782, 0.1498, 0.8955], ["O", 0.4092, 0.7211, 0.6801], ["O", 0.2224, 0.4657, 0.5527], ["Al", 0.137, 0.9168, 0.2004], ["Dy", 0.9236, 0.1758, 0.3366], ["O", 0.7778, 0.7738, 0.2408], ["Al", 0.4634, 0.0424, 0.5274], ["O", 0.4151, 0.4174, 0.3239], ["Al", 0.0727, 0.6419, 0.2099], ["O", 0.7781, 0.3816, 0.6499], ["O", 0.2617, 0.287, 0.0975], ["O", 0.3007, 0.7045, 0.9317], ["Al", 0.2278, 0.2231, 0.9583], ["Dy", 0.3392, 0.6069, 0.3492], ["O", 0.3287, 0.3028, 0.6695], ["Al", 0.8893, 0.8126, 0.1424], ["O", 0.6693, 0.6796, 0.9914], ["O", 0.6991, 0.7857, 0.4549], ["Dy", 0.5856, 0.7277, 0.1636], ["O", 0.0836, 0.9231, 0.0545], ["O", 0.4477, 0.4563, 0.9373], ["O", 0.6406, 0.8069, 0.7561], ["O", 0.2804, 0.8553, 0.1824], ["Dy", 0.9763, 0.8566, 0.4184], ["O", 0.7155, 0.5578, 0.4857], ["O", 0.1872, 0.918, 0.7657], ["O", 0.0417, 0.3207, 0.2547], ["Al", 0.9437, 0.4311, 0.299], ["Dy", 0.6854, 0.2097, 0.5824], ["Al", 0.0412, 0.9581, 0.7362], ["O", 0.3049, 0.5199, 0.7542], ["O", 0.8723, 0.9908, 0.3416], ["O", 0.5285, 0.2155, 0.0189], ["Dy", 0.2514, 0.5178, 0.9489], ["O", 0.6321, 0.9725, 0.9228], ["O", 0.9179, 0.6758, 0.4173], ["O", 0.3476, 0.0547, 0.6343], ["Dy", 0.4274, 0.2369, 0.2026]]}, "structure_after_r2scan": {"lattice_angstrom": [[11.15, 0.158, 0.091], [0.158, 11.507, -0.078], [0.091, -0.078, 11.438]], "sites_fractional": [["Dy", 0.5945, 0.6966, 0.583], ["O", 0.0795, 0.1366, 0.466], ["O", 0.0175, 0.1257, 0.7188], ["Dy", 0.4822, 0.431, 0.7076], ["Al", 0.3239, 0.7403, 0.0841], ["Dy", 0.4928, 0.7069, 0.8624], ["O", 0.693, 0.4045, 0.0515], ["Al", 0.3999, 0.9178, 0.2863], ["Al", 0.1967, 0.071, 0.3825], ["O", 0.9257, 0.5807, 0.6418], ["Al", 0.5608, 0.389, 0.9696], ["O", 0.3064, 0.1013, 0.9061], ["Dy", 0.983, 0.272, 0.8376], ["Al", 0.9869, 0.529, 0.771], ["Al", 0.5594, 0.9378, 0.7263], ["Al", 0.2185, 0.391, 0.7134], ["O", 0.2061, 0.3464, 0.8725], ["Dy", 0.9323, 0.0588, 0.0308], ["Al", 0.3151, 0.6071, 0.6231], ["O", 0.059, 0.4014, 0.7127], ["O", 0.9859, 0.5333, 0.1787], ["O", 0.3477, 0.01, 0.4154], ["O", 0.1759, 0.5925, 0.328], ["Dy", 0.8254, 0.5593, 0.0549], ["O", 0.7967, 0.4185, 0.2568], ["O", 0.6291, 0.5656, 0.7322], ["Al", 0.7339, 0.4553, 0.7733], ["O", 0.4432, 0.5529, 0.5357], ["O", 0.4655, 0.8089, 0.0344], ["O", 0.8374, 0.1683, 0.8973], ["O", 0.4169, 0.0527, 0.193], ["O", 0.8125, 0.9168, 0.0899], ["O", 0.5229, 0.9092, 0.5726], ["Dy", 0.7643, 0.8367, 0.9179], ["Dy", 0.3005, 0.8499, 0.5478], ["Dy", 0.4451, 0.9908, 0.0131], ["O", 0.0234, 0.7888, 0.2345], ["O", 0.1772, 0.6647, 0.0889], ["O", 0.614, 0.0825, 0.7199], ["O", 0.3832, 0.7883, 0.3891], ["Al", 0.9781, 0.1003, 0.5728], ["O", 0.6203, 0.272, 0.2607], ["O", 0.4307, 0.9229, 0.817], ["O", 0.8636, 0.4747, 0.8615], ["Dy", 0.0958, 0.7841, 0.9282], ["Dy", 0.6114, 0.4316, 0.3771], ["O", 0.8429, 0.1507, 0.5101], ["O", 0.4098, 0.6344, 0.1591], ["Dy", 0.3476, 0.3278, 0.4798], ["O", 0.9384, 0.9142, 0.8567], ["Al", 0.1656, 0.2297, 0.2175], ["O", 0.0719, 0.1835, 0.976], ["O", 0.1424, 0.92, 0.3769], ["Al", 0.8482, 0.4799, 0.5531], ["O", 0.5998, 0.6168, 0.3246], ["O", 0.2667, 0.2137, 0.3383], ["Dy", 0.6738, 0.9556, 0.3896], ["O", 0.5507, 0.3419, 0.5406], ["O", 0.8366, 0.1866, 0.1565], ["O", 0.5686, 0.111, 0.4702], ["O", 0.5576, 0.8856, 0.2656], ["O", 0.6285, 0.3488, 0.8241], ["O", 0.1143, 0.0816, 0.2353], ["Al", 0.7371, 0.3069, 0.167], ["O", 0.9488, 0.4265, 0.4428], ["O", 0.9187, 0.7214, 0.0116], ["O", 0.9814, 0.9454, 0.5978], ["O", 0.1959, 0.6966, 0.5708], ["O", 0.0842, 0.6009, 0.8592], ["Al", 0.7644, 0.6608, 0.3717], ["Dy", 0.0782, 0.5675, 0.4943], ["Al", 0.3006, 0.0069, 0.7833], ["Dy", 0.653, 0.1565, 0.8943], ["O", 0.4093, 0.7237, 0.6736], ["O", 0.2276, 0.4588, 0.5545], ["Al", 0.1316, 0.9132, 0.2102], ["Dy", 0.9253, 0.1544, 0.3278], ["O", 0.7874, 0.7016, 0.2152], ["Al", 0.4482, 0.0418, 0.5324], ["O", 0.4233, 0.4084, 0.3236], ["Al", 0.0884, 0.6414, 0.2133], ["O", 0.7899, 0.3755, 0.6495], ["O", 0.2609, 0.2698, 0.1034], ["O", 0.3005, 0.7165, 0.9255], ["Al", 0.2225, 0.2222, 0.9612], ["Dy", 0.3739, 0.6035, 0.3401], ["O", 0.3435, 0.301, 0.6707], ["Al", 0.8906, 0.7997, 0.1465], ["O", 0.6744, 0.6756, 0.9873], ["O", 0.7297, 0.7904, 0.4586], ["Dy", 0.5876, 0.7241, 0.1639], ["O", 0.0762, 0.9219, 0.0655], ["O", 0.4586, 0.4957, 0.9235], ["O", 0.6415, 0.8092, 0.7567], ["O", 0.2851, 0.864, 0.1819], ["Dy", 0.9634, 0.8444, 0.4304], ["O", 0.7282, 0.5527, 0.4876], ["O", 0.1706, 0.9209, 0.7784], ["O", 0.0355, 0.3049, 0.255], ["Al", 0.9496, 0.4305, 0.287], ["Dy", 0.6784, 0.2099, 0.5948], ["Al", 0.0249, 0.971, 0.7448], ["O", 0.3024, 0.5221, 0.7511], ["O", 0.8637, 0.9738, 0.3367], ["O", 0.5166, 0.2498, 0.0173], ["Dy", 0.2524, 0.53, 0.9445], ["O", 0.6283, 0.9841, 0.9467], ["O", 0.9259, 0.6605, 0.4039], ["O", 0.3301, 0.0413, 0.6363], ["Dy", 0.4395, 0.2376, 0.203]]}, "run_times": ["r²SCAN and HSE06 on the channel's crystal in our DFT code (4 atoms): 11 s on 16 vCPUs (Intel Xeon).", "melt, quench and vibrations of the glass with PET-MAD, 6 runs (110 atoms): 908 to 1,233 s each on 4 vCPUs (Intel Xeon).", "r²SCAN relaxation of the glass in our DFT code, 6 runs (110 atoms): 151 to 735 s each on 16 vCPUs (AMD EPYC, Intel Xeon).", "levels of the glass in our DFT code, once with HSE06 and twice with dielectric-dependent PBE0, 6 runs (110 atoms): 207 to 403 s each on 16 vCPUs (AMD EPYC, Intel Xeon).", "melt and quench of the insulator on the channel with PET-MAD, 10 runs (292 atoms): 682 to 1,848 s each on 16 vCPUs (AMD EPYC, Intel Xeon).", "r²SCAN relaxation of the stack in our DFT code, 10 runs (382 atoms): 296 to 833 s each on 16 vCPUs (AMD EPYC, Intel Xeon)."]}